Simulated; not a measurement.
{"series": "Ta through sheets with O in place of one chalcogen of the upper face", "what_changes": "the sheet", "about": "These values are gathered from the members' own records, and the series may have further members that aren't given here. A pair of members is compared in the methods that have both. The methods disagree on it if two put it in opposite orders, each by more than any stated margin, and it's otherwise too close to tell if one is within that margin. Signs are counted likewise. A percentage is null where the mean size is within the margin. Agreement between methods doesn't show that they're right.", "quantities": [{"quantity": "the barrier for one neutral atom to pass through, from where it lands on the upper face (0 where it falls into the opening; a low one can hide a deep trap, as it leaves out the energy to get away), in eV", "methods_and_checks": ["Plane-wave PAW DFT in our DFT code, on a neutral, free-standing sheet. r²SCAN+rVV10 (in TaS₂ and NbS₂, rev-vdW-DF2) relaxed the minima and paths, which the learned potential PET-MAD-S 1.6 proposed, and the other functionals are single points at its structures. The barriers are unchecked, as we found no measured one for a metal's passage through a known opening. Against related measurements, mostly on supported sheets or bulk crystals, r²SCAN+rVV10 missed two of our marks. Taking a top under the free atom's energy plus 0.3 eV as passable, it gave 4 of 5 reported outcomes (3 of them inferred with DFT's help), but not the only one that was blocked, Au at bilayer silica. For K on graphene it gave a binding 46% (0.46 eV) stronger, and a height just over 7% lower, than those on graphite, against marks of 25% and 7%. It met our marks on 6 bond lengths in graphene's holes (1.2% off on average; 4 are EXAFS fits of N-doped carbon powders) and on adatoms' sites and magnetism (5 of 6 right, but not Co's site). The search can miss a lower path or minimum. A second one, with other random starts and twice the effort, moved 5 of 58 random cases' barriers by over 0.1 eV: one down by 0.4 eV (53%), and four up by 8 to 14%. Another learned potential led DFT to a barrier over 0.1 eV lower in 2 of 27 (by 4 to 5%), and to such a deeper minimum in 1 of 28 (by 7% of its binding). Cells about twice as large moved 10 barriers by 0.05 eV on average (1.5% of their mean, but 45% of the smallest), and their binding energies by up to 7%, though the cases that depend most on the k-mesh weren't among them. In 4 cases VASP, on the same structures, differed by up to 0.02 eV in the barrier (at most 8%) and up to 0.13 eV in the binding energy (29% of that one)."], "members": [{"member": "monolayer 1H-MoSe₂", "note": "A trap lies on the path, out of which the atom has to climb about 2.6 eV in r²SCAN+rVV10, more than the barrier from above. In r²SCAN+rVV10 the opening holds the atom 2.9 eV more tightly than the perfect sheet does, so getting away costs more than passing. At the landing from below the guest has pulled one of the sheet's atoms from its place, so the opening has changed.", "r²SCAN+rVV10": 0.85, "HSE06+rVV10": 1.13, "rev-vdW-DF2": 0.79, "RPBE": 0.5}, {"member": "monolayer 1H-MoS₂", "note": "From below the atom can stop at a height of -2.4 Å, but a way that never rises more than 0.1 eV above that leads on to a minimum that is 0.51 eV lower, in r²SCAN+rVV10 on the coarser k-mesh. So that minimum is taken as the landing. A trap lies on the path, out of which the atom has to climb about 4.2 eV in r²SCAN+rVV10, more than the barrier from above. On the way from below the atom meets a trap, out of which it has to climb about 3.5 eV in r²SCAN+rVV10, more than the barrier from that side.", "r²SCAN+rVV10": 2.29, "HSE06+rVV10": 2.28, "rev-vdW-DF2": 2.24, "RPBE": 2.13}, {"member": "monolayer 1H-MoTe₂", "note": "A trap lies on the path, out of which the atom has to climb about 4.8 eV in r²SCAN+rVV10, more than the barrier from above. On the way from below the atom meets a trap, out of which it has to climb about 1.6 eV in r²SCAN+rVV10, more than the barrier from that side. The top is a crossing of two electronic states, and not a smooth saddle. Other functionals would put that crossing elsewhere, so their single points there are probably too low. The path crosses the sheet about 3.7 Å from the defect's middle, and so beside the opening.", "r²SCAN+rVV10": 4.37, "HSE06+rVV10": 4.93, "rev-vdW-DF2": 4.22, "RPBE": 3.89}, {"member": "monolayer 1H-TaS₂", "rev-vdW-DF2": 2.53, "r²SCAN+rVV10": 2.58, "RPBE": 2.41}, {"member": "monolayer 1H-WSe₂", "note": "From below the atom can stop at a height of -3.6 Å, but a way that never rises more than 0.1 eV above that leads on to a minimum that is 0.54 eV lower, in r²SCAN+rVV10 on the coarser k-mesh. So that minimum is taken as the landing. A trap lies on the path, out of which the atom has to climb about 3.3 eV in r²SCAN+rVV10, more than the barrier from above. On the way from below the atom meets a trap, out of which it has to climb about 2.3 eV in r²SCAN+rVV10, more than the barrier from that side. The highest hop stays outside the sheet, on one face, so the crossing itself is easier than the barrier. In r²SCAN+rVV10 the cell's moment is 1 μB at the upper landing and 3 at the top, so the barrier assumes that the spin changes freely on the way.", "r²SCAN+rVV10": 2.0, "HSE06+rVV10": 2.14, "rev-vdW-DF2": 2.07, "RPBE": 1.69}, {"member": "monolayer 1H-WS₂", "note": "A trap lies on the path, out of which the atom has to climb about 5.0 eV in r²SCAN+rVV10, more than the barrier from above. On the way from below the atom meets a trap, out of which it has to climb about 4.1 eV in r²SCAN+rVV10, more than the barrier from that side.", "r²SCAN+rVV10": 2.97, "HSE06+rVV10": 2.76, "rev-vdW-DF2": 3.09, "RPBE": 3.16}], "agreement": {"margin": 0.1, "all methods": {"on_each_member's_sign": {"agree": 6, "disagree": 0}, "on_each_pair's_order": {"agree": 15, "disagree": 0}}, "rev-vdW-DF2 against r²SCAN+rVV10": {"on_each_member's_sign": {"agree": 6, "disagree": 0}, "on_each_pair's_order": {"agree": 15, "disagree": 0}, "mean_difference": -0.02, "mean_absolute_difference_as_percent_of_the_mean_size": 3.3, "mean_absolute_difference_in_changes_between_members_as_percent_of_their_mean_size": 8.4}, "RPBE against r²SCAN+rVV10": {"on_each_member's_sign": {"agree": 6, "disagree": 0}, "on_each_pair's_order": {"agree": 15, "disagree": 0}, "mean_difference": -0.213, "mean_absolute_difference_as_percent_of_the_mean_size": 11.0, "mean_absolute_difference_in_changes_between_members_as_percent_of_their_mean_size": 19.5}, "HSE06+rVV10 against r²SCAN+rVV10": {"on_each_member's_sign": {"agree": 5, "disagree": 0}, "on_each_pair's_order": {"agree": 10, "disagree": 0}, "mean_difference": 0.152, "mean_absolute_difference_as_percent_of_the_mean_size": 9.6, "mean_absolute_difference_in_changes_between_members_as_percent_of_their_mean_size": 22.8}}}, {"quantity": "the atom's binding energy in the deepest minimum that was found at the opening with the sheet's atoms in their places, from the free atom (positive where it binds), in eV", "methods_and_checks": ["Plane-wave PAW DFT in our DFT code, on a neutral, free-standing sheet. r²SCAN+rVV10 (in TaS₂ and NbS₂, rev-vdW-DF2) relaxed the minima and paths, which the learned potential PET-MAD-S 1.6 proposed, and the other functionals are single points at its structures. The barriers are unchecked, as we found no measured one for a metal's passage through a known opening. Against related measurements, mostly on supported sheets or bulk crystals, r²SCAN+rVV10 missed two of our marks. Taking a top under the free atom's energy plus 0.3 eV as passable, it gave 4 of 5 reported outcomes (3 of them inferred with DFT's help), but not the only one that was blocked, Au at bilayer silica. For K on graphene it gave a binding 46% (0.46 eV) stronger, and a height just over 7% lower, than those on graphite, against marks of 25% and 7%. It met our marks on 6 bond lengths in graphene's holes (1.2% off on average; 4 are EXAFS fits of N-doped carbon powders) and on adatoms' sites and magnetism (5 of 6 right, but not Co's site). The search can miss a lower path or minimum. A second one, with other random starts and twice the effort, moved 5 of 58 random cases' barriers by over 0.1 eV: one down by 0.4 eV (53%), and four up by 8 to 14%. Another learned potential led DFT to a barrier over 0.1 eV lower in 2 of 27 (by 4 to 5%), and to such a deeper minimum in 1 of 28 (by 7% of its binding). Cells about twice as large moved 10 barriers by 0.05 eV on average (1.5% of their mean, but 45% of the smallest), and their binding energies by up to 7%, though the cases that depend most on the k-mesh weren't among them. In 4 cases VASP, on the same structures, differed by up to 0.02 eV in the barrier (at most 8%) and up to 0.13 eV in the binding energy (29% of that one)."], "members": [{"member": "monolayer 1H-MoSe₂", "note": "In r²SCAN+rVV10 a minimum with an atom of the sheet out of its place lies 0.82 eV deeper. At the landing from below the guest has pulled one of the sheet's atoms from its place, so the opening has changed.", "r²SCAN+rVV10": 5.4, "HSE06+rVV10": 5.17, "rev-vdW-DF2": 5.37, "RPBE": 4.87}, {"member": "monolayer 1H-MoS₂", "note": "In r²SCAN+rVV10 a minimum with an atom of the sheet out of its place lies 1.21 eV deeper.", "r²SCAN+rVV10": 4.97, "HSE06+rVV10": 5.09, "rev-vdW-DF2": 4.86, "RPBE": 3.94}, {"member": "monolayer 1H-MoTe₂", "note": "In its deepest minimum the guest has opened a bond of the sheet, and pushed one Mo 1.9 Å from its site. That minimum still counts, as each atom keeps at least half of its bonds. The top is a crossing of two electronic states, and not a smooth saddle. Other functionals would put that crossing elsewhere, so their single points there are probably too low. The path crosses the sheet about 3.7 Å from the defect's middle, and so beside the opening.", "r²SCAN+rVV10": 6.92, "HSE06+rVV10": 7.71, "rev-vdW-DF2": 6.64, "RPBE": 5.7}, {"member": "monolayer 1H-TaS₂", "rev-vdW-DF2": 7.9, "r²SCAN+rVV10": 7.84, "RPBE": 7.04}, {"member": "monolayer 1H-WSe₂", "note": "In r²SCAN+rVV10 a minimum with an atom of the sheet out of its place lies 1.82 eV deeper.", "r²SCAN+rVV10": 3.87, "HSE06+rVV10": 3.91, "rev-vdW-DF2": 3.93, "RPBE": 2.94}, {"member": "monolayer 1H-WS₂", "note": "In r²SCAN+rVV10 a minimum with an atom of the sheet out of its place lies 2.1 eV deeper.", "r²SCAN+rVV10": 3.55, "HSE06+rVV10": 3.51, "rev-vdW-DF2": 3.66, "RPBE": 2.66}], "agreement": {"margin": 0.1, "all methods": {"on_each_member's_sign": {"agree": 6, "disagree": 0}, "on_each_pair's_order": {"agree": 14, "disagree": 0, "too_close_to_tell": 1}}, "rev-vdW-DF2 against r²SCAN+rVV10": {"on_each_member's_sign": {"agree": 6, "disagree": 0}, "on_each_pair's_order": {"agree": 15, "disagree": 0}, "mean_difference": -0.0317, "mean_absolute_difference_as_percent_of_the_mean_size": 2.0, "mean_absolute_difference_in_changes_between_members_as_percent_of_their_mean_size": 8.2}, "RPBE against r²SCAN+rVV10": {"on_each_member's_sign": {"agree": 6, "disagree": 0}, "on_each_pair's_order": {"agree": 15, "disagree": 0}, "mean_difference": -0.9, "mean_absolute_difference_as_percent_of_the_mean_size": 16.6, "mean_absolute_difference_in_changes_between_members_as_percent_of_their_mean_size": 13.5}, "HSE06+rVV10 against r²SCAN+rVV10": {"on_each_member's_sign": {"agree": 5, "disagree": 0}, "on_each_pair's_order": {"agree": 9, "disagree": 0, "too_close_to_tell": 1}, "mean_difference": 0.136, "mean_absolute_difference_as_percent_of_the_mean_size": 4.9, "mean_absolute_difference_in_changes_between_members_as_percent_of_their_mean_size": 26.6}}}]}